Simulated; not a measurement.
{"formula": "CuInSnSe4", "space_group": "Imma", "property": "effective masses", "method": {"name": "r²SCAN+rVV10 without spin–orbit coupling or phonons, as the bare bands' conductivity masses, averaged over each edge's carriers at 300 K", "program": "The DFT code and BoltzTraP2 26.3.1"}, "notes": ["A carrier's mass is the harmonic mean over directions.", "The distance to the next band is the least at one k-point, among the states within 0.1 eV of the edge.", "A density-of-states mass gives the effective density of states at 300 K, and can lie under the conductivity mass where a band isn't parabolic.", "Coordinates of k are in the reciprocal axes of the conventional cell.", "The remaining notes are on the crystal's structure and ground state.", "r²SCAN+rVV10 puts Cu's and Ag's filled d levels too high, so such a compound's gap is typically 0.6 to 1.1 eV too narrow, and can close."], "caution": "Some of these results are doubtful; see the notes after them.", "values": {"electron_mass_mₑ": 0.12, "electron_masses_by_direction_mₑ": {"along a": 0.097, "along c": 0.12, "along b": 0.18}, "electron_density_of_states_mass_mₑ": 0.1, "effective_density_of_conduction_states_at_300_K_per_cm3": 8.1e+17, "conduction_bottom_at": "Γ", "distance_to_the_next_conduction_band_eV": 0.1, "hole_mass_mₑ": 0.81, "hole_masses_by_direction_mₑ": {"along a": 0.52, "along b": 1.1, "along c": 1.1}, "hole_density_of_states_mass_mₑ": 2.8, "effective_density_of_valence_states_at_300_K_per_cm3": 1.2e+20, "valence_top_at": "near k = (0, 0.5, 0)", "distance_to_the_next_valence_band_eV": 0.02}, "structure": {"cell": {"a": 7.771, "b": 7.816, "c": 10.991}, "sites": [["Cu", "4e", 0, 0.25, 0.6336], ["In", "4c", 0.25, 0.25, 0.25], ["Sn", "4a", 0, 0, 0], ["Se", "8h", 0, 0.0059, 0.2452], ["Se", "8i", 0.247, 0.25, 0.999]], "relaxed_in": "r²SCAN+rVV10", "starting_structure": "a calculated one from the Alexandria database"}, "ground_state": {"method": "r²SCAN+rVV10", "program": "dft", "energy_above_hull_meV_per_atom": 3, "magnetic_order": "none"}, "notes_on_the_results": {"notes": ["The gap of these bands, 0.14 eV, is well under HSE06's with spin–orbit coupling, 0.51, so a light band's mass is probably too light."], "on_the_method": {"known_error": "These bands' gap is far from HSE06's, which our tests don't cover, and a light band's mass can then be off by a factor of two or more."}}, "run_times": {"this_property": ["r²SCAN+rVV10 single point with band energies, 6 runs (14 atoms, 4×4×4 k-mesh): from 10 s (bands at 38 k-points) to 31 s (bands at 320 k-points) on 16 vCPUs (AMD EPYC), summing to 2.2 min.", "BoltzTraP2, band interpolation and Boltzmann transport (14 atoms, 8 bands, 758 irreducible k-points): 23 s on 4 vCPUs (AMD EPYC).", "Together these used 37 vCPU-minutes."]}}